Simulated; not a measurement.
{"formula": "CaNiGe2", "space_group": "Cmcm", "property": "vacancy", "of": {"defect": "Ni vacancy", "charge": 0}, "method": {"name": "r²SCAN supercell, relaxed in a fixed cell", "program": "dft", "known_error": "In 25 pure metals the vacancy's energy was 0.3 eV from the measured one on average and up to 1.1 eV off; no alloy or metallic compound was checked, and of magnetic compounds only two oxides, whose O vacancies were 0.3 and 0.9 eV too high."}, "notes": ["It is in a supercell of 48 atoms that repeats every 9.3 Å.", "In the compound the chemical potential of Ni is at most its element's, and wherever it is lower, the vacancy costs less by as much."], "caution": "The crystal's structure or ground state is in some doubt; see the notes after the results.", "structure": {"cell": {"a": 4.211, "b": 17.066, "c": 4.054}, "sites": [["Ca", "4c", 0, 0.1083, 0.25], ["Ni", "4c", 0, 0.3211, 0.25], ["Ge", "4c", 0, 0.457, 0.25], ["Ge", "4c", 0, 0.7505, 0.25]], "relaxed_in": "r²SCAN", "starting_structure": "a calculated one from the Materials Project"}, "values": {"formation_energy_with_its_atom_put_in_its_element_eV": 1.23, "the_same_with_no_atom_moved_eV": 1.29, "element_as": "ferromagnetic fcc Ni (space group Fm-3m)", "change_of_net_moment_muB": 0.0}, "ground_state": {"method": "r²SCAN", "program": "dft", "energy_above_hull_meV_per_atom": 0, "magnetic_order": "none"}, "notes_on_the_results": {"notes": ["Relaxing moves the nearest atoms: 5 Ge by 0.02 Å inwards on average.", "A learned potential (PET-OMat) gave DFT its first guess, and found no other low minimum by pushing the atoms around this vacancy.", "The remaining notes are on the crystal's structure and ground state.", "Learned potentials relaxed some other structures of this formula and put them higher, and DFT didn't calculate them, so one may still be lower."]}, "run_times": {"this_property": ["The learned potential PET-OMat, relaxations of a supercell with a vacancy (47 atoms, 1 defect position): 29 s on 16 vCPUs (AMD EPYC).", "r²SCAN relaxation in a fixed cell, 2 runs (3×3×3 k-mesh): 5 s (48 atoms, 4 steps) and 6 s (47 atoms, 5 steps) on one H100 GPU.", "r²SCAN single point, 5 runs: from 22 s (8 atoms, 162 k-points) to 5.3 min (47 atoms, 3×3×3 k-mesh, spin-polarised) on 4 vCPUs, summing to 12 min.", "r²SCAN single point (47 atoms, 180 k-points): 7.0 min on 16 vCPUs (Intel Xeon 6975P-C).", "Together these used 2.8 vCPU-hours and 11 s of an H100.", "Its runs, timed or not, include those on the perfect crystal, but not any shared ones behind its element's energy."]}}